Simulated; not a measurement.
{"formula": "YRu2P2", "space_group": "I4/mmm", "property": "Raman spectrum", "method": {"name": "harmonic modes at Γ, from force constants by perturbation theory in r²SCAN", "program": "The DFT code, with our own scripts for the modes and their symmetries", "known_error": "In our tests on 8 metals, half of 23 measured Raman lines were met within 2.1%, but three were 13 to 15% off."}, "notes": ["Only a few kinds of bond are examined in naming a mode's motion, so it may also stretch others.", "The lines' areas aren't calculated.", "The k-points can move a metal's low modes far: in our tests a denser mesh raised one by half in one metal, and made a large imaginary one real in another."], "caution": "Some of these results are doubtful; see the notes after them.", "values": {"lines_allowed_by_symmetry": 4, "strongest_line_cm-1": null, "strongest_line_percent_of_area": null, "strongest_line_efficiency_1e-9_per_cm_per_sr": null, "total_efficiency_1e-9_per_cm_per_sr": null, "lines": [{"frequency_cm-1": 100, "symmetry": "B1g", "kinetic_energy_and_motion": "Ru 100%"}, {"frequency_cm-1": 236, "symmetry": "Eg", "kinetic_energy_and_motion": "Ru 72%, P 28%"}, {"frequency_cm-1": 350, "symmetry": "Eg", "kinetic_energy_and_motion": "P 72%, Ru 28%; stretches Ru–P"}, {"frequency_cm-1": 414, "symmetry": "A1g", "kinetic_energy_and_motion": "P 100%; stretches P–P and Ru–P"}], "optical_modes_by_where_symmetry_allows_them": {"Raman": "A1g + B1g + 2Eg", "infrared": "2A2u + 2Eu"}}, "structure": {"cell": {"a": 4.032, "c": 9.569}, "sites": [["Y", "2a", 0, 0, 0], ["Ru", "4d", 0, 0.5, 0.25], ["P", "4e", 0, 0, 0.3739]], "relaxed_in": "r²SCAN", "starting_structure": "a calculated one from the Materials Project"}, "ground_state": {"method": "r²SCAN", "program": "dft", "energy_above_hull_meV_per_atom": 0, "magnetic_order": "none"}, "notes_on_the_results": {"notes": ["In r²SCAN the crystal has no gap, so any laser would be in resonance.", "A separate calculation of its harmonic spectrum, by frozen waves, found no imaginary mode at its own wavevectors."]}, "run_times": {"this_property": ["r²SCAN DFPT Γ-point phonons with their ground state (5 atoms, 1,152 k-points): 1.9 min on 16 vCPUs (AMD EPYC)."]}}